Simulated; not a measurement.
{"formula": "La3ZnO6", "space_group": "Cmc2_1", "property": "magnetic ground state among collinear orders", "method": {"name": "r²SCAN", "program": "dft", "known_error": "On oxides and halides that come out as metals without a U in our tests, it told rightly whether a magnet has a net moment or is an antiferromagnet in 25 of 44, and gave moments to 32 of 38 that have no magnetic order. Its competing phases and elements may have used one too. Put on one zero, their energies agreed within 0.13 meV per atom in nine of ten, but about one magnetic run in fifty ended in another state."}, "notes": ["The moments are spins alone, and a site's is that within a sphere whose radius is about 0.4 of its atom's shortest bond.", "A label such as O1 counts that element's sites, in the structure's order.", "Without a U, r²SCAN can turn an insulating oxide or halide with moments into a metal.", "r²SCAN can give a metal moments that are too large, or that the real one lacks, and can choose the wrong order."], "caution": "Some of these results are doubtful; see the notes after them.", "values": {"magnetic_order": "ferromagnetic", "kind_of_order_is_decided_in_this_method": true, "net_moment_μB_per_formula_unit": 1.0, "magnetisation_T": 0.073, "site_moments_μB": {"Zn": 0.08, "O1": 0.17, "O2": 0.46, "O3": 0.09, "O4": 0.05}, "spin_polarisation_at_fermi_level_percent": -96, "whole_band_gap_of_the_insulating_spin_eV": 4.55, "list_of_orders": [{"order": "parallel spins", "energy_meV_per_magnetic_atom": 0}, {"order": "spins opposed in none of the O2–O2 pairs at 2.98 Å and half at 7.47 Å", "energy_meV_per_magnetic_atom": 4.1}, {"order": "spins opposed in none of the O2–O2 pairs at 2.98 Å and all at 7.47 Å", "energy_meV_per_magnetic_atom": 6.9}, {"order": "spins opposed in half of the O2–O2 pairs at 2.98 Å and half at 7.47 Å", "energy_meV_per_magnetic_atom": 27}, {"order": "spins opposed in all of the O2–O2 pairs at 2.98 Å and none at 7.47 Å", "energy_meV_per_magnetic_atom": 53}]}, "structure": {"cell": {"a": 9.515, "b": 11.753, "c": 5.7}, "sites": [["La", "4a", 0, 0.106, 0], ["La", "8b", 0.1978, 0.389, 0.0403], ["Zn", "4a", 0, 0.3054, 0.5737], ["O", "4a", 0, 0.2892, 0.2422], ["O", "4a", 0, 0.4629, 0.7069], ["O", "8b", 0.1551, 0.2393, 0.7533], ["O", "8b", 0.1574, 0.0118, 0.2729]], "relaxed_in": "r²SCAN", "starting_structure": "a calculated one from the Alexandria database"}, "ground_state": {"method": "r²SCAN", "program": "dft", "energy_above_hull_meV_per_atom": 89}, "notes_on_the_results": {"notes": ["By their coarse meshes of k-points, the list's energies can be several meV off.", "The polarisation is averaged over about 0.1 eV, and is negative since it favours the minority spin.", "This is the lowest state found from eight collinear starts. The list's distances and energies, per magnetic atom, are from rougher runs with fewer k-points, on the structure relaxed from parallel spins. With the full k-points, and relaxed only where that promised a gain, the best other state lies 4.1 meV per magnetic atom higher. The list leaves out further states, from +53 up. The atoms that count as magnetic here are 1/6 of the O.", "It is a half-metal, with its gap in the majority spin."]}}